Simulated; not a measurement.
{"formula": "EuPaP2", "space_group": "R-3m", "property": "Mössbauer parameters", "of": {"nucleus": "151Eu"}, "method": {"name": "r²SCAN", "program": "dft", "known_error": "In our tests its isomer shifts missed 26 measured ones by 1.3 mm/s on average, of a range of 14."}, "notes": ["The parameters are for atoms at rest. Velocities are for the γ ray of 21.54 keV. The coupling is eQVzz, for the ground level's tabulated quadrupole moment Q of +903 mb (Stone, IAEA, INDC(NDS)-0833, 2021).", "The isomer shift is against EuF₃, from the density at the nucleus by a straight line that is fitted to the measured shifts of 26 sites. It spreads the shifts of Eu(II) about half as widely again as they are measured. For Eu(III) it has held only in oxides and a fluoride. Beside Cl and Br, r²SCAN left that ion partly divalent, and its shift 4 mm/s too low. We haven't compared this nucleus's calculated couplings with measured ones.", "Spin–orbit coupling is left out, which can move the gradients at and beside Eu and Pa. In our tests it moved some heavy elements' by next to nothing, and Bi's in Bi₂Se₃ by over half.", "The gradients are those of the magnetic state, whose order, uneven filling of the orbitals or slight distortion can give a site a gradient or an asymmetry that the structure's symmetry forbids.", "In a metal, Eu that is really trivalent or of intermediate valence can come out too nearly divalent, with a shift that is several mm/s too low.", "The remaining notes are on the crystal's structure and ground state.", "Few compounds of Pa have been made, so a missing competing phase is likelier than usual.", "r²SCAN can make the volume of a compound of divalent Eu 5% too small.", "r²SCAN can choose the wrong magnetic order in a metal."], "caution": "The crystal's structure or ground state is in some doubt; see the notes after the results.", "structure": {"cell": {"a": 4.072, "c": 20.129}, "sites": [["Eu", "3a", 0, 0, 0], ["Pa", "3b", 0, 0, 0.5], ["P", "6c", 0, 0, 0.2428]], "relaxed_in": "r²SCAN", "starting_structure": "a calculated one from the Alexandria database"}, "values": {"sites": {"Eu": {"isomer_shift_mm_per_s": -7.9, "quadrupole_coupling_mm_per_s": -3.05, "Vzz_1e21_V_per_m2": -2.43, "asymmetry": 0, "Vzz_axis": "along c"}}}, "ground_state": {"method": "r²SCAN", "program": "dft", "energy_above_hull_meV_per_atom": 6, "magnetic_order": "antiferromagnetic"}, "notes_on_the_results": {"notes": ["No hyperfine field is given, since in our tests at Eu and Gd its contact part was 3 to 8 times the whole measured field.", "The remaining notes are on the crystal's structure and ground state.", "r²SCAN puts europium's filled 4f states too high, which often closes a gap. In that functional the crystal's electrons nearly fill whole bands, so the real one may well be a semiconductor. DFT can miss strong correlation in the 5f bands of protactinium, so the real states at the Fermi level may be quite different.", "Spin–orbit coupling takes the ground state's density of states at the Fermi level from 0.87 to 1.14 per eV per atom. So large a change may come from a sharp peak, and is then unreliable."]}, "run_times": {"this_property": ["r²SCAN single point with electric field gradients, 2 runs (8 atoms, spin-polarised): 43 s (1,024 k-points) and 1.9 min (2,000 k-points) on 16 vCPUs (Intel Xeon)."]}}